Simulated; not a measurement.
{"formula": "C16H14Cl2N2O2", "space_group": "P2_1/c", "property": "Bader charges", "method": {"name": "r²SCAN+rVV10, with Bader's analysis of the density", "program": "our DFT code", "known_error": "In our tests on over 100 crystals, our DFT code's and VASP's mean charges of an element differed by 0.01 e in the median, and by about 0.3 e at most, in perchlorates, where our DFT code's match a calculation with all the electrons."}, "notes": ["Sites are numbered by element in the order of the structure's list, and are given only where an element's atoms differ by 0.05 e or more.", "A Bader charge is not an oxidation state: in a salt it's usually smaller, and in an alloy it also counts how the atoms share the space.", "Our own script averages the atoms' charges, and gives any maximum of the density on a bond between two like atoms of a non-metal or metalloid to those atoms.", "The remaining notes are on the crystal's structure and ground state.", "In a crystal of molecules, the gap in r²SCAN+rVV10 was typically 35 to 45% narrower than by G₀W₀ in our tests."], "caution": "The crystal's structure or ground state is in some doubt; see the notes after the results.", "structure": {"cell": {"a": 4.805, "b": 10.75, "c": 13.965, "beta": 100.48}, "sites": [["C", "4e", 0.014, 0.0957, 0.2921], ["C", "4e", 0.028, 0.669, 0.4558], ["C", "4e", 0.0935, 0.0571, 0.0005], ["C", "4e", 0.1007, 0.1317, 0.6252], ["C", "4e", 0.1301, 0.5592, 0.9173], ["C", "4e", 0.1879, 0.053, 0.3761], ["C", "4e", 0.217, -0.0254, 0.7512], ["C", "4e", 0.2707, 0.0879, 0.7108], ["H", "4e", 0.057, 0.1836, 0.2601], ["H", "4e", 0.1122, 0.0826, 0.9258], ["H", "4e", 0.2592, 0.5917, 0.9841], ["H", "4e", 0.3087, 0.0385, 0.0381], ["H", "4e", 0.3547, 0.5576, 0.3164], ["H", "4e", 0.3666, 0.109, 0.4098], ["H", "4e", 0.3745, 0.2362, 0.0841], ["O", "4e", 0.2832, 0.6802, 0.4564], ["N", "4e", 0.1662, 0.2558, 0.0831], ["Cl", "4e", 0.4481, 0.6767, 0.7304]], "relaxed_in": "r²SCAN+rVV10", "starting_structure": "a measured one from the Crystallography Open Database"}, "values": {"mean_charges_e": {"C": 0.24, "H": 0.13, "O": -1.26, "N": -1.34, "Cl": -0.25}, "charges_of_unlike_sites_e": {"C1": -0.03, "C2": 1.5, "C3": 0.0, "C4": 0.43, "C5": 0.0, "C6": -0.02, "C7": 0.01, "C8": 0.04, "H1": 0.07, "H2": 0.05, "H3": 0.07, "H4": 0.07, "H5": 0.09, "H6": 0.05, "H7": 0.5}, "mean_basin_volumes_Å3": {"C": 9.6, "H": 5.8, "O": 17.0, "N": 13.6, "Cl": 29.1}}, "ground_state": {"method": "r²SCAN+rVV10", "program": "our DFT code", "energy_above_hull_meV_per_atom": 248, "magnetic_order": "none"}, "notes_on_the_results": {"notes": ["The remaining notes are on the crystal's structure and ground state.", "The crystal's relaxation moved far from the starting structure.", "Its volume ends 9% smaller and its cell's b ends 6% shorter than in the measured structure from which it began. The calculation leaves out thermal and zero-point expansion."]}, "run_times": {"this_property": ["Our DFT code, r²SCAN+rVV10 single point with Bader charges (72 atoms, 56 k-points): 60 s on 16 vCPUs (Intel Xeon)."]}}